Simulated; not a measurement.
{"material": "amorphous Si₉₂H₈ at 2.414 g/cm³", "nominal_atomic_percent": {"H": 8.0, "Si": 92.0}, "how_its_cells_were_made": "Learned potentials (NEPs) cooled 6 melts of about 105 atoms (starting temperature 1900 to 2100 K) at 4.1 to 17 K/ps, at the stated density. Of several coolings of each, the amorphous one of lowest energy was annealed by the learned potential PET-MAD. The amorphous ones were 3 from NEP89 and 3 from the NEP fitted to PBEsol. VASP, in r²SCAN+rVV10 without spin, then relaxed each glass's atoms at 0 K. Springs hindered gas molecules from forming while it was hot. The density is an input. So fast a quench leaves far more dangling bonds than a real film has, and the composition may really crystallise or unmix.", "cell": "Number 6 of 6. One cell's values scatter about the glass's.", "atoms_in_the_cell": {"H": 8, "Si": 96}, "structure": {"method": "A learned potential's quench, last relaxed in r²SCAN+rVV10 by our DFT code.", "cubic_cell_side_angstrom": 12.298, "positions_angstrom": {"H": [[3.66, 2.65, 4.73], [5.71, 5.34, 6.39], [0.62, 4.14, 4.91], [1.26, 1.67, 5.19], [1.74, 2.57, 3.44], [1.27, 1.19, 7.41], [2.54, 2.7, 1.22], [2.21, 4.88, 5.97]], "Si": [[3.92, 4.71, 2.33], [3.29, 12.04, 8.85], [5.54, 6.02, 3.39], [10.63, 1.26, 8.18], [8.88, 1.55, 4.84], [11.78, 11.24, 5.28], [2.71, 6.73, 8.33], [2.72, 6.28, 6.09], [3.01, 7.57, 11.7], [11.08, 0.12, 1.77], [3.14, 8.63, 9.55], [0.7, 6.09, 9.24], [5.41, 8.52, 6.56], [3.45, 5.28, 11.16], [8.35, 6.59, 8.75], [11.88, 7.94, 10.11], [4.72, 3.19, 7.87], [1.77, 10.57, 9.73], [4.64, 0.89, 2.37], [9.9, 4.92, 8.89], [4.37, 5.26, 8.98], [9.57, 8.19, 9.94], [4.9, 8.63, 0.3], [12.05, 3.81, 6.25], [11.3, 4.17, 2.15], [5.39, 11.2, 9.35], [1.91, 5.96, 2.22], [10.81, 7.59, 6.36], [2.13, 11.96, 0.86], [1.59, 1.84, 0.25], [2.11, 11.53, 3.15], [9.82, 3.47, 5.72], [6.21, 7.94, 10.79], [12.21, 10.86, 3.0], [9.96, 0.02, 6.27], [10.83, 6.63, 4.28], [11.6, 5.7, 7.49], [8.37, 7.08, 1.13], [6.16, 2.56, 2.2], [8.43, 10.85, 7.14], [5.46, 11.42, 3.56], [3.15, 11.66, 6.56], [8.17, 1.87, 1.37], [12.08, 8.79, 1.97], [1.47, 0.21, 5.18], [8.73, 5.09, 0.11], [6.35, 7.79, 2.11], [6.82, 2.28, 10.53], [9.18, 11.58, 10.97], [6.4, 5.94, 9.77], [7.52, 9.14, 5.8], [6.8, 2.68, 4.45], [11.29, 11.63, 11.87], [9.95, 7.94, 2.61], [9.09, 3.0, 7.91], [1.32, 2.49, 10.13], [8.22, 8.56, 11.74], [5.35, 8.97, 8.88], [10.62, 4.97, 11.12], [0.95, 10.41, 11.9], [9.08, 0.42, 2.84], [6.89, 2.27, 8.25], [8.72, 1.5, 11.46], [3.47, 9.52, 5.78], [7.95, 8.98, 3.49], [0.27, 5.22, 3.71], [5.24, 0.05, 5.8], [0.42, 2.31, 7.9], [1.24, 4.63, 10.98], [7.69, 10.67, 0.2], [7.45, 4.73, 3.61], [1.83, 8.15, 3.06], [7.58, 11.03, 2.55], [3.1, 2.58, 2.85], [11.78, 0.98, 10.23], [4.87, 2.38, 5.66], [1.63, 8.17, 5.4], [6.81, 4.43, 11.42], [10.72, 2.67, 11.43], [6.67, 12.28, 7.71], [4.67, 2.03, 11.39], [9.0, 3.92, 2.05], [4.83, 4.05, 0.3], [8.55, 7.24, 6.59], [12.24, 9.34, 6.54], [5.54, 10.77, 11.71], [0.68, 8.04, 12.2], [8.96, 5.52, 5.09], [11.82, 2.21, 1.16], [9.7, 10.34, 9.03], [3.45, 1.97, 9.41], [3.65, 9.82, 3.48], [12.08, 9.88, 8.79], [0.13, 5.54, 0.52], [4.27, 0.12, 0.26], [5.0, 6.42, 5.63]]}}, "density": {"method": "It's an input.", "g_per_cm3": 2.41}, "pressure": {"method": "The static pressure at that density, in r²SCAN+rVV10 by our DFT code.", "known_error": "It was within 1.5 GPa of VASP's in 19 films. It depends on the quench, and isn't a prediction of a deposited film's stress.", "gpa": 5.0}, "thermal_conductivity": {"method": "Calculated by the harmonic theory of Allen and Feldman, in r²SCAN+rVV10 without spin, by our plane-wave PAW DFT code. That relaxed the cell's atoms again at its volume, to 0.003 eV/Å, and found its force constants by perturbation theory, at 500 eV and the k-point (¼, ¼, ¼). They were interpolated to 4×4×4 wavevectors. The long-ranged forces of the Born charges are left out in this cell, where the filled and empty levels at that k-point, which may be a defect's, lie within 0.5 eV, and the levels there are smeared by 0.05 eV. A mode's diffusivity sums its couplings to the others by the heat flux, and we gave that sum's delta function a Gaussian's standard deviation of 1.2 meV, which is four spacings of the lower half of the modes. The modes have Bose–Einstein statistics, and the structure is frozen at every temperature. Anharmonicity, the long free paths of sound waves, any electrons' heat and a film's interfaces are left out.", "known_error": "It failed its check, and can read far too low. For 17 films of silicon nitride, silicon and carbon at room temperature, it gave a median 0.7 of the measured value, and 0.4 to 1.0 for eight in ten. It told them apart no better than one constant does. Hydrogenated silicon came out at a third of the measured value, and a bulk diamond-like carbon at under a tenth. Three carbon films read 0.8 to 1.5 at room temperature, and 0.4 to 0.9 at 100 K.", "cautions": ["Some of these results are doubtful; see the notes after them."], "at_300_k_w_per_m_k": 0.726, "along_x_y_and_z_at_300_k_w_per_m_k": [0.741, 0.66, 0.778], "by_temperature_w_per_m_k": {"100 K": 0.441, "150 K": 0.573, "200 K": 0.65, "250 K": 0.697, "300 K": 0.726, "400 K": 0.759, "500 K": 0.776, "600 K": 0.786}, "notes_on_the_results": {"cautions": ["In this cell, halving or doubling the Gaussian changes the value at 100 K by 15%."]}}, "run_times": ["r²SCAN+rVV10 relaxation, perturbation theory and Allen–Feldman sums in our DFT code (104 atoms): 668 s on 16 vCPUs (AMD EPYC)."]}